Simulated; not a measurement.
{"formula": "Cu3Nb14S24", "space_group": "P1", "property": "band gap", "method": {"name": "HSE06, without phonons or spin–orbit coupling", "program": "dft", "known_error": "In our tests HSE06 left no gap in two magnets that are measured to have one of about 1 eV or more."}, "notes": ["The calculation keeps the crystal's symmetry, so it could miss a gap that needs orbitals or charges to order, or atoms to pair.", "Spin–orbit coupling, which is left out, can open a gap in a partly filled 4d or 5d shell.", "An atomic sphere holds only a third to three quarters of a 4d or 5d ion's spin.", "The remaining notes are on the crystal's structure and ground state.", "r²SCAN can give a metal moments that are too large, or that the real one lacks, and can choose the wrong order."], "structure": {"cell": {"a": 6.713, "b": 8.87, "c": 12.968, "alpha": 92.49, "beta": 97.81, "gamma": 101.2}, "sites": [["Cu", "1a", 0, 0, 0], ["Cu", "1a", 0.1712, 0.6595, 0.0006], ["Cu", "1a", 0.5879, 0.4326, 0.9263], ["Nb", "1a", 0.0275, 0.4069, 0.7132], ["Nb", "1a", 0.0666, 0.0153, 0.2161], ["Nb", "1a", 0.2004, 0.0769, 0.7101], ["Nb", "1a", 0.2269, 0.6873, 0.2194], ["Nb", "1a", 0.3648, 0.7418, 0.7075], ["Nb", "1a", 0.3907, 0.3501, 0.2169], ["Nb", "1a", 0.5225, 0.4134, 0.7107], ["Nb", "1a", 0.5597, 0.0193, 0.2139], ["Nb", "1a", 0.642, 0.0591, 0.4643], ["Nb", "1a", 0.6913, 0.076, 0.7128], ["Nb", "1a", 0.7323, 0.6898, 0.2185], ["Nb", "1a", 0.8527, 0.7365, 0.7084], ["Nb", "1a", 0.8941, 0.3516, 0.2145], ["Nb", "1a", 0.9471, 0.3688, 0.4635], ["S", "1a", 0.0435, 0.8108, 0.339], ["S", "1a", 0.0456, 0.6132, 0.5877], ["S", "1a", 0.1183, 0.6453, 0.8295], ["S", "1a", 0.1366, 0.4465, 0.0947], ["S", "1a", 0.2031, 0.4748, 0.3405], ["S", "1a", 0.2123, 0.2841, 0.5882], ["S", "1a", 0.2792, 0.307, 0.8347], ["S", "1a", 0.3098, 0.1201, 0.0925], ["S", "1a", 0.376, 0.1434, 0.339], ["S", "1a", 0.385, 0.9528, 0.5853], ["S", "1a", 0.4504, 0.9754, 0.8314], ["S", "1a", 0.4757, 0.7845, 0.0954], ["S", "1a", 0.5448, 0.6163, 0.5867], ["S", "1a", 0.543, 0.8142, 0.3405], ["S", "1a", 0.6181, 0.6504, 0.8339], ["S", "1a", 0.6362, 0.4526, 0.0973], ["S", "1a", 0.707, 0.2891, 0.5897], ["S", "1a", 0.7053, 0.4752, 0.3378], ["S", "1a", 0.7861, 0.3094, 0.8345], ["S", "1a", 0.8011, 0.1187, 0.0932], ["S", "1a", 0.883, 0.9531, 0.59], ["S", "1a", 0.8813, 0.1384, 0.3375], ["S", "1a", 0.9518, 0.9749, 0.8293], ["S", "1a", 0.9657, 0.7796, 0.0919]], "relaxed_in": "r²SCAN", "starting_structure": "a guess, made by putting other elements into another crystal's structure, and relaxing or resizing it with learned potentials"}, "values": {"band_gap_eV": 0.0, "sizes_of_the_largest_moments_within_atomic_spheres_μB": {"Nb": 0.86}}, "ground_state": {"method": "r²SCAN", "program": "dft", "energy_above_hull_meV_per_atom": 1, "band_gap_eV": 0.0, "magnetic_order": "antiferromagnetic"}, "notes_on_the_results": {"notes": ["The remaining notes are on the crystal's structure and ground state.", "Against the structure on which the magnetic orders were first compared, the lowest one's relaxation shifts atoms by up to 0.04 Å."]}, "run_times": {"this_property": ["HSE06 single point with band energies, 2 runs (82 atoms, 4 k-points, bands at 3 k-points, spin-polarised): 8.9 to 15 min each on 32 vCPUs (Intel Xeon).", "PBEsol+U single point, 4 runs (82 atoms, 4 k-points, spin-polarised): 45 to 66 s each on 16 vCPUs, summing to 3.6 min.", "PBEsol+U search for the lowest filling of the orbitals (82 atoms, 4 k-points, spin-polarised, light settings): 28 min on 16 vCPUs (Intel Xeon).", "Together these used 21 vCPU-hours."]}}